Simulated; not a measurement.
{"formula": "ScMg2Ag", "space_group": "F-43m", "property": "surface energy and work function", "of": {"face": "(1 0 0)", "terminations": ["ScMg, with MgAg at 1.71 Å beneath it as cut", "MgAg, with ScMg at 1.71 Å beneath it as cut"]}, "method": {"name": "r²SCAN on a slab", "program": "dft", "known_error": "In our r²SCAN tests, work functions were 0.2 eV too low on average and up to 0.7 (37 faces of 16 crystals), and five elements' mean surface energies within 21% of measurement; compounds' are untested."}, "notes": ["The surface stress is rough: in our test on one face of a metal, it went from 0.8 to 1.9 N/m with the mesh and the thickness.", "The cut breaks 17.1 Mg–Ag (2.96 to 3.42 Å), 17.1 Sc–Mg (2.96 to 3.42 Å), 8.5 Mg–Mg (2.96 Å) and 8.5 Sc–Ag (2.96 Å) bonds per nm², for the two new faces together.", "The slab's two sides differ, so its energy and stress are their means, and any pair of numbers is in the order of the terminations.", "The slab is bare and stoichiometric. A learned potential (PET-OMat) chose its cut and starting positions, from which r²SCAN relaxed it, with its middle held. A reconstruction may have been missed, and no other thickness was tried."], "values": {"mean_surface_energy_J_per_m2": 1.14, "work_function_eV": [3.4, 3.62], "mean_tensile_surface_stress_averaged_over_directions_N_per_m": 1.6, "outer_atoms_move_out_from_slab_middle_A": [{"Sc": -0.02, "Mg": -0.02}, {"Mg": 0.29, "Ag": -0.2}]}, "structure": {"cell": {"a": 6.847}, "sites": [["Sc", "4a", 0, 0, 0], ["Mg", "4b", 0.5, 0.5, 0.5], ["Mg", "4c", 0.25, 0.25, 0.25], ["Ag", "4d", 0.75, 0.75, 0.75]], "relaxed_in": "r²SCAN", "starting_structure": "a calculated one from the Open Quantum Materials Database", "slab": {"atoms": 20, "thickness_A": 17.1, "surface_cell": {"a": 4.84, "b": 4.84, "gamma": 90.0}}}, "ground_state": {"method": "r²SCAN", "program": "dft", "energy_above_hull_meV_per_atom": 8, "magnetic_order": "none"}, "notes_on_the_results": {"notes": ["Another cut of this face gives 1.09 J/m².", "Another cut of this face gives 1.22 J/m², as the mean of its two sides."]}, "run_times": {"this_property": ["The learned potential PET-OMat, first guess at the structure, which DFT may not use (4 atoms): 8 s on 4 vCPUs (AMD EPYC).", "The learned potential PET-OMat, screening and relaxations of candidate slabs, 3 runs (at most 112 atoms): from 54 s (1 face) to 2.0 min (8 faces) on 16 vCPUs, summing to 4.1 min.", "r²SCAN relaxation in a fixed cell (24 atoms, 48 k-points, cell with vacuum, 4 steps): 3.2 min on 4 vCPUs (Intel Xeon Platinum 8488C).", "r²SCAN single point, 3 runs: from 40 s (4 atoms, 2,592 k-points) to 1.8 min (24 atoms, 96 k-points, cell with vacuum) on 4 vCPUs, summing to 3.6 min.", "r²SCAN relaxation in a fixed cell, 5 runs (cell with vacuum): from 21 s (16 atoms, 64 k-points, 4 steps) to 87 s (40 atoms, 32 k-points, 4 steps) on 16 vCPUs, summing to 4.8 min.", "r²SCAN single point, 7 runs: from 20 s (20 atoms, 144 k-points, cell with vacuum) to 3.0 min (40 atoms, 64 k-points, cell with vacuum) on 16 vCPUs, summing to 9.3 min.", "r²SCAN single point, 2 runs (4 atoms): 69 s (2,448 k-points) and 76 s (2,736 k-points) on 4 vCPUs (Intel Xeon).", "Together these used 5.5 vCPU-hours.", "These runs were for 6 cuts of its faces together."]}}